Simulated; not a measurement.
{"formula": "NaVS2F2", "space_group": "P2_1/m", "property": "magnetic ground state among collinear orders", "method": {"name": "r²SCAN", "program": "dft", "known_error": "On oxides and halides that come out as metals without a U in our tests, it told rightly whether a magnet has a net moment or is an antiferromagnet in 25 of 44, and gave moments to 32 of 38 that have no magnetic order. Its competing phases and elements may have used any of our builds. Put on one zero, their energies agreed within 0.13 meV per atom in nine of ten, but about one magnetic run in fifty ended in another state."}, "notes": ["The moments are spins alone, and a site's is that within a sphere whose radius is about 0.4 of its atom's shortest bond.", "A label such as S1 counts that element's sites, in the structure's order.", "Plain r²SCAN's moments in the antiferromagnetic metals that we tested were about right where the measured ones are large, but 1 to 2 μB too high where those are about 2 μB or less. Plain r²SCAN also gives moments, small or large, to many metals that have no magnetic order.", "Without a U, r²SCAN can turn an insulating oxide or halide with moments into a metal."], "caution": "Some of these results are doubtful; see the notes after them.", "values": {"magnetic_order": "antiferromagnetic", "kind_of_order_is_decided_in_this_method": true, "net_moment_μB_per_formula_unit": 0.0, "site_moments_μB": {"V": [0.84, -0.84], "S1": [0.03, -0.03], "S2": [0.03, -0.03]}, "list_of_orders": [{"order": "the ground state's order (spins opposed in all of the V–V pairs at 3.10 Å, none at 4.50 Å, none at 6.02 Å and all at 6.23 Å)", "energy_meV_per_magnetic_atom": -44}, {"order": "spins opposed in all of the V–V pairs at 3.10 Å, none at 4.50 Å, none at 6.02 Å and none at 6.23 Å", "energy_meV_per_magnetic_atom": -41}, {"order": "spins opposed in all of the V–V pairs at 3.10 Å, none at 4.50 Å, all at 6.02 Å and none at 6.23 Å", "energy_meV_per_magnetic_atom": -39}, {"order": "spins opposed in all of the V–V pairs at 3.10 Å, none at 4.50 Å, all at 6.02 Å and all at 6.23 Å", "energy_meV_per_magnetic_atom": -39}, {"order": "parallel spins (0.6 μB on V)", "energy_meV_per_magnetic_atom": 0}, {"order": "spins opposed in half of the V–V pairs at 3.10 Å, all at 4.50 Å, half at 6.02 Å and none at 6.23 Å", "energy_meV_per_magnetic_atom": 33}]}, "structure": {"cell": {"a": 6.18, "b": 4.543, "c": 7.748, "beta": 110.13}, "sites": [["Na", "2e", 0.0445, 0.25, 0.1967], ["V", "2e", 0.471, 0.25, 0.8497], ["S", "2e", 0.4515, 0.25, 0.5272], ["S", "2e", 0.5338, 0.25, 0.1712], ["F", "2e", 0.1544, 0.25, 0.7895], ["F", "2e", 0.7964, 0.25, 0.9129]], "relaxed_in": "r²SCAN", "starting_structure": "a calculated one from the Open Quantum Materials Database"}, "ground_state": {"method": "r²SCAN", "program": "dft", "energy_above_hull_meV_per_atom": 231}, "notes_on_the_results": {"notes": ["By their coarse meshes of k-points, the list's energies can be several meV off.", "Started from a learned potential's guess instead, DFT relaxes the crystal into another form, with space group P2_1/m and 17.22 Å³ per atom, which is 14 meV per atom lower. That form is antiferromagnetic, with moments of up to 0.92 μB within atomic spheres.", "Another structure of this formula, one from OQMD in space group P2_1/m too, with much the same sites, lies 14 meV per atom below the crystal.", "Spins are opposed in all of the V–V pairs at 3.18 Å and in none at 4.54 Å. The spins form (101) layers 1.4 to 2.5 Å apart, two up and two down. The pairs that S bridges at over 140° are V–S–V at 4.54 Å (172°), all parallel.", "This is the lowest state found from 11 collinear starts. The list's distances and energies, per V, are from rougher runs with fewer k-points, on the structure relaxed from parallel spins. With the two compared states relaxed and with the full k-points, this state lies 49 meV per V below parallel spins. The list leaves out further states, from −1.8 up."]}}